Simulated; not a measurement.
{"formula": "BiSb3", "space_group": "R-3m", "property": "electric field gradients and quadrupole couplings", "method": {"name": "r²SCAN+rVV10", "program": "dft", "known_error": "In our tests on 74 crystals, 83 quadrupole couplings of various elements lay typically 10% from the measured ones, and within 25% four times in five, though small ones can be far off."}, "notes": ["The gradients are for atoms at rest. Vzz is the tensor's principal value of largest size. A coupling is the size of eQVzz/h, for the isotope's tabulated quadrupole moment Q (Stone, IAEA, INDC(NDS)-0833, 2021, and for Bi arXiv:2503.19488). The gradients are calculated with harder PAW data than usual, which can change the gradients at elements other than Bi by about a tenth.", "Spin–orbit coupling is left out, which can move the gradients at and beside Bi and Sb. In our tests it moved some heavy elements' by next to nothing, and Bi's in Bi₂Se₃ by over half."], "caution": "Some of these results are doubtful; see the notes after them.", "values": {"sites": {"Bi": {"Vzz_1e21_V_per_m2": -4.74, "asymmetry": 0.0, "Vzz_axis": "along c", "isotope": "209Bi", "quadrupole_coupling_size_MHz": 48.3, "highest_NQR_line_MHz": 8.06}, "Sb": {"Vzz_1e21_V_per_m2": -8.06, "asymmetry": 0.6, "isotope": "121Sb", "quadrupole_coupling_size_MHz": 106, "highest_NQR_line_MHz": 29.9}}}, "structure": {"cell": {"a": 8.758, "c": 11.638}, "sites": [["Bi", "6c", 0, 0, 0.2353], ["Sb", "18h", 0.1639, 0.8361, 0.5648]], "relaxed_in": "r²SCAN+rVV10", "starting_structure": "a guess, made by putting other elements into another crystal's structure, and relaxing or resizing it with learned potentials"}, "ground_state": {"method": "r²SCAN+rVV10", "program": "dft", "energy_above_hull_meV_per_atom": 7, "magnetic_order": "none"}, "notes_on_the_results": {"notes": ["By Löwdin's projections, Bi's p orbital along the axis of Vzz holds 1.03 electrons, and the two across it 0.98 each on average. These counts move charge from anions to cations, so they compare only between sites with like neighbours, and to about 0.03 electron. In our tests an imbalance of under 0.2 electron followed the gradient poorly.", "At Sb, a coarser mesh of k-points may change the gradient by up to a quarter, or by 0.04 × 10²¹ V/m² where it is small.", "The remaining notes are on the crystal's structure and ground state.", "Spin–orbit coupling takes the ground state's density of states at the Fermi level from 0.08 to 0.10 per eV per atom."]}, "run_times": {"this_property": ["r²SCAN+rVV10 single point with electric field gradients, 2 runs (8 atoms, 800 eV cutoff): 29 s (864 k-points) and 43 s (1,600 k-points) on 16 vCPUs (AMD EPYC).", "r²SCAN+rVV10 single point (8 atoms, 500 k-points): 9 s on 16 vCPUs (AMD EPYC).", "Together these used 22 vCPU-minutes."]}}